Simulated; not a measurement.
{"formula": "CuTaSe3", "space_group": "Pnma", "property": "effective masses", "method": {"name": "r²SCAN without spin–orbit coupling or phonons, as the bare bands' conductivity masses, averaged over each edge's carriers at 300 K", "program": "The DFT code and BoltzTraP2 26.3.1"}, "notes": ["A carrier's mass is the harmonic mean over directions.", "The distance to the next band is the least at one k-point, among the states within 0.1 eV of the edge.", "Spin–orbit coupling on its heavy atoms can change the masses markedly.", "Coordinates of k are in the reciprocal axes of the conventional cell.", "The remaining notes are on the crystal's structure and ground state.", "r²SCAN puts Cu's and Ag's filled d levels too high, so such a compound's gap is typically 0.6 to 1.1 eV too narrow, and can close."], "caution": "Some of these results are doubtful; see the notes after them.", "structure": {"cell": {"a": 9.983, "b": 3.644, "c": 12.354}, "sites": [["Cu", "4c", 0.2254, 0.25, 0.2188], ["Ta", "4c", 0.3919, 0.25, 0.8674], ["Se", "4c", 0.282, 0.25, 0.4045], ["Se", "4c", 0.4181, 0.25, 0.0984], ["Se", "4c", 0.4197, 0.25, 0.673]], "relaxed_in": "r²SCAN", "starting_structure": "a calculated one from the Alexandria database"}, "values": {"electron_mass_mₑ": 1.1, "electron_masses_by_direction_mₑ": {"along b": 0.46, "along a": 2.1, "along c": 6.1}, "electron_density_of_states_mass_mₑ": 2.2, "effective_density_of_conduction_states_at_300_K_per_cm3": 8.2e+19, "conduction_bottom_at": "zone-boundary point k = (0, 0, 0.5)", "distance_to_the_next_conduction_band_eV": 0.0, "hole_mass_mₑ": 0.91, "hole_masses_by_direction_mₑ": {"along a": 0.52, "along b": 1.2, "along c": 1.8}, "hole_density_of_states_mass_mₑ": 1.5, "effective_density_of_valence_states_at_300_K_per_cm3": 4.6e+19, "valence_top_at": "near k = (0, 0.06, 0)", "distance_to_the_next_valence_band_eV": 0.0}, "ground_state": {"method": "r²SCAN", "program": "dft", "energy_above_hull_meV_per_atom": 0, "magnetic_order": "none"}, "notes_on_the_results": {"notes": ["Two bands meet at the conduction bottom, to within 5 meV.", "The gap of these bands, 0.37 eV, is well under HSE06's with spin–orbit coupling, 0.70, so their edges may be other states than the real ones, or have other shapes."], "on_the_method": {"known_error": "These bands' gap is far from HSE06's, which our tests don't cover, and a light band's mass can then be off by a factor of two or more."}}, "run_times": {"this_property": ["r²SCAN single point with band energies, 6 runs (20 atoms, 60 k-points): from 16 s (bands at 36 k-points) to 58 s (bands at 320 k-points) on 16 vCPUs (AMD EPYC), summing to 4.2 min.", "r²SCAN single point with band energies (20 atoms, 60 k-points, bands at 2 k-points): 23 s on 4 vCPUs (AMD EPYC).", "BoltzTraP2, band interpolation and Boltzmann transport (20 atoms, 11 bands, 609 irreducible k-points): 14 s on 4 vCPUs (AMD EPYC).", "Together these used 70 vCPU-minutes."]}}